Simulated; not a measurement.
{"formula": "KC4O2F2", "space_group": "P2/c", "property": "refractive index and optical absorption", "method": {"name": "r²SCAN by independent particles, moved to HSE06's gap, without excitons, local fields, phonons or spin–orbit coupling", "program": "dft", "known_error": "In our tests on 54 crystals with direct gaps over 1.2 eV, it missed the refractive index measured below the gap by 3% on average, while Abbe numbers were about a quarter too high, and absorption near the edge was often only half the measured."}, "notes": ["Local fields, which are strong in a molecule or a molecular ion, would lower the index most along its bonds, and can halve the birefringence, though they hardly changed a carbonate's.", "The remaining notes are on the crystal's structure and ground state.", "The gap in r²SCAN is typically 20 to 30% too narrow, by our tests."], "values": {"refractive_index_at_long_wavelengths": 1.6, "electronic_permittivity": 2.57, "refractive_index_at_589_nm": 1.63, "refractive_index_at_589_nm_by_polarisation": {"at 18° from c": 1.53, "at 40° from a": 1.66, "along b": 1.7}, "birefringence_at_long_wavelengths": 0.144, "birefringence_at_589_nm": 0.165, "abbe_number": 30, "onset_of_direct_absorption_at_1_per_μm_eV": 5.38, "onset_above_band_gap_eV": 0.1, "onset_of_direct_absorption_at_10_per_μm_eV": 5.43, "direct_absorption_at_589_nm_per_μm": 0, "efficiency_of_an_ideal_solar_cell_0.5_μm_thick_by_direct_absorption_percent": 0.0}, "structure": {"cell": {"a": 7.166, "b": 10.831, "c": 7.077, "beta": 111.64}, "sites": [["K", "4g", 0.2372, 0.1129, 0.0284], ["C", "4g", 0.3039, 0.175, 0.5708], ["C", "4g", 0.3144, 0.4058, 0.5967], ["C", "4g", 0.4058, 0.4826, 0.1734], ["C", "4g", 0.4061, 0.2942, 0.6706], ["O", "4g", 0.1663, 0.1339, 0.6226], ["O", "4g", 0.368, 0.1274, 0.445], ["F", "4g", 0.1358, 0.4085, 0.4434], ["F", "4g", 0.3157, 0.3757, 0.0985]], "relaxed_in": "r²SCAN", "starting_structure": "a calculated one from the Materials Cloud three-dimensional crystals database, as copied in the data set Massive Atomic Diversity"}, "ground_state": {"method": "r²SCAN", "program": "dft", "energy_above_hull_meV_per_atom": 255, "magnetic_order": "none"}, "notes_on_the_results": {"notes": ["Every transition is moved up by 1.01 eV, which makes the least direct gap 5.29 eV, as in HSE06. That is also its band gap, to within 0.02 eV.", "The transition across r²SCAN's least direct gap, at Γ, is weak: its Kane energy 2|p|²/m is 0.15 eV, as a mean over polarisations. The first transition at that point whose mean Kane energy is 1 eV or more lies 0.39 eV higher.", "Some polarisation reaches 1 per μm at 5.32 eV, and at 5.43 eV all of them do, a spread of 0.12 eV. The first polarisation lies nearly perpendicular to the ab plane and the last at 31° from a, 51° apart.", "Up to 12 eV, the mean ε₂, smoothed by 0.1 eV, has peaks of 4.7 at 5.8 eV, 2.0 at 7.2 eV, 2.3 at 7.9 eV and 1.8 at 11.2 eV.", "The onsets share the error of HSE06's gap. In our tests on crystals other than halides to which it gave 4 to 6 eV, HSE06 missed 14 measured band gaps by 0.4 eV on average, nearly always too narrow, and 28 edges of absorption by as much, either way."]}, "run_times": {"this_property": ["HSE06 single point with band energies (36 atoms, 12 k-points, bands at 6 k-points): 23 s on 16 vCPUs (AMD EPYC).", "r²SCAN single point with independent-particle optics (36 atoms, 48 k-points, 211 bands, k·p interpolation between the k-points): 37 s on 16 vCPUs (AMD EPYC).", "r²SCAN single point with independent-particle optics (36 atoms, 48 k-points, 1 k-point for the optics, 63 empty bands): 16 s on 16 vCPUs (AMD EPYC).", "Together these used 20 vCPU-minutes."]}}